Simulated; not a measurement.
{"solid": "Pt5Al3", "about": "A crystal that was tested as a rival to conductors in their atomic layer deposition. It may be unstable, or no solid at these temperatures. It was relaxed from a database's structure, with no shaking. No other forms were searched, so this needn't be the lowest or the usual one.", "method": "Plane-wave PAW DFT, with no Hubbard U or spin–orbit coupling. rev-vdW-DF2 made the structures, and the other functionals are single points on those. Each energy had a search for lower electronic states, and is extrapolated to no smearing. optB88-vdW is close kin to rev-vdW-DF2, so their agreement shows little, and RPBE has no dispersion, which leaves layered and molecular crystals strained or unbound. Every functional's thermal terms come from rev-vdW-DF2's harmonic phonons (by phonopy), at a fixed volume, with no electronic, magnetic or configurational entropy. Melting, sublimation and other changes of phase are ignored.", "lab_check": "Against 26 measured enthalpies of formation of silicides and aluminides, the mean absolute error was 0.032 eV an atom (5.9% of the mean size) in rev-vdW-DF2, 0.046 (8.6%) in r²SCAN+rVV10, 0.049 (9.1%) in optB88-vdW and 0.026 (4.8%) in RPBE. In rev-vdW-DF2, 226 differences between them of over 0.1 eV an atom (0.29 on average) were 15% off, and 100% had the right sign. So rev-vdW-DF2 met our pass mark (0.07 eV an atom and 15%, with differences under 50% off and 85% right in sign). Other solids weren't checked.", "formation_in_eV_an_atom": {"from": "solid Pt and solid Al", "static_energy": {"rev-vdW-DF2": -0.904, "r²SCAN+rVV10": -0.946, "optB88-vdW": -0.914, "RPBE": -0.895}, "agreement_on_that": "The methods agree on the sign, and range over 0.05 eV an atom, or 6% of their mean.", "enthalpy_at_298_K": {"rev-vdW-DF2": -0.902, "r²SCAN+rVV10": -0.944, "optB88-vdW": -0.912, "RPBE": -0.894}, "free_energy_at_200_°C": {"rev-vdW-DF2": -0.9, "r²SCAN+rVV10": -0.942, "optB88-vdW": -0.91, "RPBE": -0.892}, "free_energy_at_300_°C": {"rev-vdW-DF2": -0.899, "r²SCAN+rVV10": -0.942, "optB88-vdW": -0.91, "RPBE": -0.891}, "free_energy_at_400_°C": {"rev-vdW-DF2": -0.899, "r²SCAN+rVV10": -0.941, "optB88-vdW": -0.909, "RPBE": -0.891}}, "in_rev-vdW-DF2": {"space_group": "Pbam (55)", "volume_in_Å³_an_atom": 14.73, "shortest_distances_in_Å": {"Al–Al": 3.051, "Al–Pt": 2.534, "Pt–Pt": 2.757}, "structure": {"cell": {"a_Å": 5.452, "b_Å": 10.84, "c_Å": 3.987, "alpha": 90.0, "beta": 90.0, "gamma": 90.0}, "fractional_positions": "Al 0.6808 0.6401 0.5000; Al 0.3192 0.3599 0.5000; Al 0.1808 0.8599 0.5000; Al 0.8192 0.1401 0.5000; Al 0.0000 0.5000 0.0000; Al 0.5000 0.0000 0.0000; Pt 0.7928 0.3928 0.5000; Pt 0.2072 0.6072 0.5000; Pt 0.2928 0.1072 0.5000; Pt 0.7072 0.8928 0.5000; Pt 0.9288 0.7310 0.0000; Pt 0.0712 0.2690 0.0000; Pt 0.4288 0.7690 0.0000; Pt 0.5712 0.2310 0.0000; Pt 0.0000 0.0000 0.0000; Pt 0.5000 0.5000 0.0000"}, "phonons": {"atoms_in_the_supercell": 64, "highest_in_cm⁻¹_with_no_LO–TO_splitting": 356, "zero_point_energy_in_eV_an_atom": 0.03, "entropy_at_298_K_in_J/K_a_mole_of_formula_units": 290.2}}, "run_times": ["rev-vdW-DF2 relaxation of a crystal (16 atoms): 14 s on 16 vCPUs (AMD EPYC).", "rev-vdW-DF2 single point, with a search for lower electronic states (16 atoms): 26 s on 16 vCPUs (AMD EPYC).", "r²SCAN+rVV10 single point, with a search for lower electronic states (16 atoms): 54 s on 16 vCPUs (AMD EPYC).", "optB88-vdW single point, with a search for lower electronic states (16 atoms): 23 s on 16 vCPUs (AMD EPYC).", "RPBE single point, with a search for lower electronic states (16 atoms): 21 s on 16 vCPUs (AMD EPYC).", "rev-vdW-DF2 forces for phonopy's finite displacements, in the DFT code (64 atoms): 261 s on 16 vCPUs (AMD EPYC)."]}